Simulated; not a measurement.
{"formula": "Rb3LiZn2F8", "space_group": "P-3m1", "property": "electric field gradients and quadrupole couplings", "method": {"name": "r²SCAN", "program": "dft", "known_error": "In our tests on 74 crystals, 83 quadrupole couplings of various elements lay typically 10% from the measured ones, and within 25% four times in five, though small ones can be far off."}, "notes": ["The gradients are for atoms at rest. Vzz is the tensor's principal value of largest size. A coupling is the size of eQVzz/h, for the isotope's tabulated quadrupole moment Q (Stone, IAEA, INDC(NDS)-0833, 2021). A site's number counts its element's sites in the structure's order.", "The remaining notes are on the crystal's structure and ground state.", "The gap of a halide in r²SCAN is typically 25 to 35% too narrow, by our tests."], "values": {"sites": {"Rb1": {"Vzz_1e21_V_per_m2": -5.3, "asymmetry": 0.0, "isotope": "87Rb", "quadrupole_coupling_size_MHz": 17.1, "highest_NQR_line_MHz": 8.55}, "Rb2": {"Vzz_1e21_V_per_m2": -0.26, "asymmetry": 0.0, "isotope": "87Rb", "quadrupole_coupling_size_MHz": 0.836, "highest_NQR_line_MHz": 0.418}, "Li": {"Vzz_1e21_V_per_m2": -0.063, "asymmetry": 0.0, "isotope": "7Li", "quadrupole_coupling_size_MHz": 0.061, "highest_NQR_line_MHz": 0.031}, "Zn": {"Vzz_1e21_V_per_m2": -4.0, "asymmetry": 0.0, "Vzz_axis": "along c (towards a neighbouring F)", "isotope": "67Zn", "quadrupole_coupling_size_MHz": 11.8, "highest_NQR_line_MHz": 3.54}, "F1": {"Vzz_1e21_V_per_m2": 8.01, "asymmetry": 0.0}, "F2": {"Vzz_1e21_V_per_m2": 7.79, "asymmetry": 0.02}}}, "structure": {"cell": {"a": 5.837, "c": 7.706}, "sites": [["Rb", "1a", 0, 0, 0], ["Rb", "2d", "1/3", "2/3", 0.359], ["Li", "1b", 0, 0, 0.5], ["Zn", "2d", "1/3", "2/3", 0.7769], ["F", "2d", "1/3", "2/3", 0.0168], ["F", "6i", 0.1631, 0.8369, 0.6686]], "relaxed_in": "r²SCAN", "starting_structure": "a calculated one from the Alexandria database"}, "ground_state": {"method": "r²SCAN", "program": "dft", "energy_above_hull_meV_per_atom": 83, "magnetic_order": "none"}, "run_times": {"this_property": ["r²SCAN single point with electric field gradients (14 atoms, 240 k-points): 17 s on 4 vCPUs (Intel Xeon)."]}}